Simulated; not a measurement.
{"formula": "Y2Sc3Sb2", "space_group": "C2/m", "property": "plasma frequency and Fermi velocity", "method": {"name": "r²SCAN+rVV10", "program": "The DFT code and BoltzTraP2 26.3.1", "known_error": "In our tests on 28 metals, its plasma frequencies missed the measured ones by 13% in the median and were mostly too high, most of all in the magnets Fe and FeSn, at 1.7 and 2.6 times the measured."}, "notes": ["BoltzTraP2 interpolated the bands from 427 irreducible k-points. The sums over the Fermi surface are at 300 K, without spin–orbit coupling. The plasma frequency is Drude's, unscreened. All electrons are taken to have one mean free path λ, which isn't calculated. Correlations that make electrons heavier are left out.", "These are the figures of the magnetic order that is given, and can change much with that order.", "The remaining notes are on the crystal's structure and ground state.", "r²SCAN+rVV10 can give a metal moments that are too large, or that the real one lacks, and can choose the wrong order."], "caution": "The crystal's structure or ground state is in some doubt; see the notes after the results.", "values": {"plasma_frequency_eV": 1.59, "rms_fermi_velocity_1e5_m_per_s": 2.15, "resistivity_times_mean_free_path_1e-16_ohm_m2": 44.7, "lowest_plasma_frequency_eV": 0.86, "highest_plasma_frequency_eV": 2.24, "resistivity_times_mean_free_path_along_best_axis_1e-16_ohm_m2": 23.6, "resistivity_times_mean_free_path_along_worst_axis_1e-16_ohm_m2": 136}, "structure": {"cell": {"a": 11.521, "b": 4.155, "c": 8.197, "beta": 111.92}, "sites": [["Y", "4i", 0.3668, 0, 0.2147], ["Sc", "2a", 0, 0, 0], ["Sc", "4i", 0.123, 0, 0.4432], ["Sb", "4i", 0.3372, 0, 0.7928]], "relaxed_in": "r²SCAN+rVV10", "starting_structure": "a calculated one from the Alexandria database"}, "ground_state": {"method": "r²SCAN+rVV10", "program": "dft", "energy_above_hull_meV_per_atom": 102, "magnetic_order": "antiferromagnetic", "kind_of_order_is_decided_in_this_method": false}, "notes_on_the_results": {"notes": ["The plasma frequency is 2.24 eV along b, 1.35 normal to the bc plane and 0.86 along c, with a root mean square of 1.59. On their own k-mesh, these sums have 0.54 states per eV and atom at the Fermi level.", "The resistivity times λ is 23.6 × 10⁻¹⁶ Ω m² along b, 57.6 normal to the bc plane and 136 along c, with a harmonic mean of 44.7.", "The remaining notes are on the crystal's structure and ground state.", "The magnetic order is undecided, since the lowest states are too close to rank with confidence."]}, "run_times": {"this_property": ["r²SCAN+rVV10 single point with band energies, 5 runs (14 atoms, 288 k-points, spin-polarised): from 65 s to 2.5 min (both of those: bands at 320 k-points) on 16 vCPUs, summing to 7.6 min.", "BoltzTraP2, band interpolation and Boltzmann transport, 3 runs (14 atoms, 20 bands): from 5 s (64 irreducible k-points) to 5 s (427 irreducible k-points) on 4 vCPUs (AMD EPYC), summing to 15 s.", "Together these used 2.0 vCPU-hours."]}}